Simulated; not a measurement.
{"formula": "Sc2Ge2O7", "space_group": "C2/m", "property": "point defect", "of": {"defect": "Al on Ge's site"}, "method": {"name": "HSE06 supercell at one k-point, with the atoms held where r²SCAN left them after a search in PBEsol, and corrected for its size", "program": "VASP 6.6.1, with our DFT code for the band gap and the permittivities, and pydefect 0.10.1 for the correction", "known_error": "Only two deep acceptors' levels were checked, which were 0.06 and 0.13 eV deeper than measured."}, "notes": ["Charges from +3 to −1 were calculated, in a supercell of 66 atoms whose images lie 9.8 Å apart. There, at one mean-value k-point, away from Γ, VASP relaxed 15 defect structures with PBEsol, and then, with r²SCAN, the best at each charge that the defect held. A relaxation stops, often at its first step in the second functional, once it is predicted to gain under 4 meV more in the first or 8 meV in the second, and that gain is counted. One that runs out of steps may have up to 50 meV left. The size correction (after Kumagai and Oba) uses a static permittivity of 12 to 43 by axis.", "Only the nearest neighbours are listed, so longer bonds may be left out.", "The remaining notes are on the crystal's structure and ground state.", "The gap in r²SCAN is typically 20 to 30% too narrow, by our tests."], "caution": "Some of these results are doubtful; see the notes after them.", "values": {"host_band_gap_eV": 6.33, "stable_charges": [2, -1], "further_charges_may_be_stable": true, "transition_levels": [{"charges": "+2/-1", "above_valence_band_eV": 1.5, "below_conduction_band_eV": 4.84}]}, "structure": {"cell": {"a": 6.569, "b": 8.696, "c": 4.921, "beta": 102.68}, "sites": [["Sc", "4g", 0, 0.3093, 0], ["Ge", "4i", 0.2369, 0, 0.4039], ["O", "2c", 0, 0, 0.5], ["O", "4i", 0.4128, 0, 0.7296], ["O", "8j", 0.2382, 0.1669, 0.2046]], "relaxed_in": "r²SCAN", "starting_structure": "a calculated one from the Open Quantum Materials Database"}, "ground_state": {"method": "r²SCAN", "program": "our DFT code", "energy_above_hull_meV_per_atom": 11, "magnetic_order": "none"}, "notes_on_the_results": {"notes": ["The perfect crystal gains by a distortion that a defect or a carrier set off in another calculation, so it is probably unstable at 0 K, and these numbers are for the undistorted form.", "VASP then ran HSE06 on five of the defect's structures and on the perfect cell, with the atoms held. Those are the states that were stable in r²SCAN or might become so, and the hybrid hasn't tested any other charge. The valence-band top is the perfect cell's highest level, moved by r²SCAN's step from its k-point to the true top, and the gap of 6.3 eV is HSE06's by our DFT code.", "As the Fermi level rises through the gap, the defect's charge goes from +2 to −1. (+2/−1) lies 1.50 eV above the valence-band top and 4.84 eV below the conduction-band bottom. It takes more than one electron at once (negative U), and there the charge +1 lies 0.00 eV higher and 0 lies 0.39 eV higher.", "Counting from the valence-band top, the study from r²SCAN's energies, in the same gap, has (+3/+2) at 0.23 eV; (+2/−1) at 1.40 eV.", "At a charge of −1, it has 4 O at 1.71 to 1.78 Å, where Ge had 4 O at 1.72 to 1.76 Å. At a charge of +2, with one unpaired electron and 94% of the atoms' spin on two O, it has 5 O at 1.71 to 1.98 Å, where Ge had 4 O at 1.72 to 1.76 Å, and lies 0.4 Å off the site, and one O atom has moved 1.2 Å off its site.", "At a charge of +2, HSE06 leaves a force of 1.8 eV/Å, net of any in the perfect cell, on an atom, so that state might gain up to some tenths of an eV by relaxing.", "HSE06 often makes so wide a gap too narrow, by a few tenths of an eV or, in the widest, by over 2 eV, so levels may lie further from one edge or both than is given, and one just inside the true gap may be missed.", "The remaining notes are on the crystal's structure and ground state.", "The crystal lies 11 meV per atom above another structure of this formula, one from the Materials Project in space group Fd-3m."]}, "run_times": {"this_property": ["Our DFT code, r²SCAN single point (11 atoms, 80 k-points): 5 s on 4 vCPUs (AMD EPYC).", "Our DFT code, HSE06 single point with band energies (11 atoms, 48 k-points, bands at 2 k-points): 27 s on 16 vCPUs (AMD EPYC).", "Our DFT code, r²SCAN single point with band energies (11 atoms, 144 k-points, bands at 4 k-points): 7 s on 4 vCPUs (AMD EPYC).", "Our DFT code, r²SCAN DFPT Γ-point phonons, permittivity and Born charges with their ground state (11 atoms, 80 k-points, further k-points of its own for the field's response): 20 s on 16 vCPUs (AMD EPYC).", "pydefect, finite-size charge corrections, 20 runs: 2 to 3 s each on 4 vCPUs, summing to 44 s.", "Its runs, timed or not, include those on the perfect crystal, and the semilocal search for the defect's structures."]}}